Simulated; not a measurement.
{"formula": "Ba3InZr2O9", "space_group": "P-3m1", "property": "magnetic ground state among collinear orders", "method": {"name": "r²SCAN", "program": "dft", "known_error": "On oxides and halides that come out as metals without a U in our tests, it told rightly whether a magnet has a net moment or is an antiferromagnet in 25 of 44, and gave moments to 32 of 38 that have no magnetic order. Its competing phases and elements may have used any of our builds. Put on one zero, their energies agreed within 0.13 meV per atom in nine of ten, but about one magnetic run in fifty ended in another state."}, "notes": ["The moments are spins alone, and a site's is that within a sphere whose radius is about 0.4 of its atom's shortest bond.", "A label such as O1 counts that element's sites, in the structure's order.", "r²SCAN can give a metal moments that are too large, or that the real one lacks, and can choose the wrong order."], "caution": "Some of these results are doubtful; see the notes after them.", "values": {"magnetic_order": "ferromagnetic", "kind_of_order_is_decided_in_this_method": false, "net_moment_μB_per_formula_unit": 1.0, "magnetisation_T": 0.052, "site_moments_μB": {"O1": 0.1, "O2": 0.13}, "spin_polarisation_at_fermi_level_percent": -93, "whole_band_gap_of_the_insulating_spin_eV": 4.88, "list_of_orders": [{"order": "parallel spins", "energy_meV_per_magnetic_atom": 0}, {"order": "no moments", "energy_meV_per_magnetic_atom": 3.5}]}, "structure": {"cell": {"a": 5.969, "c": 7.325}, "sites": [["Ba", "1a", 0, 0, 0], ["Ba", "2d", "1/3", "2/3", 0.3382], ["In", "1b", 0, 0, 0.5], ["Zr", "2d", "1/3", "2/3", 0.8329], ["O", "3e", 0.5, 0, 0], ["O", "6i", 0.1695, 0.8305, 0.6709]], "relaxed_in": "r²SCAN", "starting_structure": "a calculated one from the Alexandria database"}, "ground_state": {"method": "r²SCAN", "program": "dft", "energy_above_hull_meV_per_atom": 45}, "notes_on_the_results": {"notes": ["By their coarse meshes of k-points, the list's energies can be several meV off.", "The polarisation is averaged over about 0.1 eV, and is negative since it favours the minority spin.", "The magnetic order is undecided, since the lowest states are too close to rank with confidence. One of them has no moments, and the values are for another.", "No state is clearly lower than this one, of those found from seven collinear starts. The list's distances and energies, per O, are from rougher runs with fewer k-points, on the structure relaxed from parallel spins. With the full k-points, and relaxed only where that promised a gain, the best other state lies 3.0 meV per O higher. One rougher run, whose opposed spins are slight within the atomic spheres, ended 2.8 meV per O above parallel spins, and isn't counted among the other states.", "The ground state's Fermi level lies about 0.2 eV below a gap of about 4.6 eV, with 1 hole between them for every 15 atoms. It is a half-metal, with its gap in the majority spin. The polarisation's average reaches an edge of that gap, so the polarisation isn't a half-metal's 100% in the other spin, and the crystal may only be near one. The crystal's carriers and moments are those of holes in its anions' p bands. A functional without exact exchange spreads such holes too far, and so can a hybrid on the same symmetric structure. A real crystal would probably trap them, on single anions or in bonds between two, and not be a magnetic metal."]}}